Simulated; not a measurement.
{"formula": "La2Cu2O2SeS", "space_group": "P4mm", "property": "phonon spectrum", "method": {"name": "harmonic phonons by finite displacements in r²SCAN", "program": "The DFT code for the forces and phonopy 4.13 for the interpolation, with our own scripts for the force constants and sums", "known_error": "In our tests of r²SCAN on insulators without moments, the highest optical frequency at Γ, without any longitudinal shift, was typically 1.3% from the measured one (91 crystals) and the entropy at 298 K 1.2% (62), with nine in ten within about 6 and 4%, but one soft polar mode was 30% too low."}, "notes": ["The force constants are from frozen waves at 8 distinct wavevectors, on a superlattice that is at least 11 Å across.", "The LO–TO splitting is from Born charges and ε∞ found by perturbation theory with r²SCAN.", "The optical frequencies at Γ are without the shift of the longitudinal modes.", "The sums over the modes are given whether or not the crystal survives to each temperature, and leave out anharmonicity and thermal expansion.", "An instability between the calculated wavevectors could be missed, as could a weak one to a uniform strain.", "The Debye temperature is that of a Debye spectrum with the same mean frequency, and can lie far from the usual one, which rests on the sound waves.", "The dispersion's lines are in the reciprocal axes of the conventional cell, and run from Γ up to the wave that doubles the primitive cell. A point with * is interpolated, which is least sure for the lowest branches, and can make a real mode imaginary. At ζ = 0 the longitudinal modes have their shift for that direction.", "The remaining notes are on the crystal's structure and ground state.", "r²SCAN binds monovalent Cu in oxides too weakly against divalent Cu and the metal, by about 0.1 eV for each Cu atom in our test against measurement. So it makes Cu₂O unstable against CuO and Cu, though the real one is stable.", "r²SCAN puts Cu's and Ag's filled d levels too high, so such a compound's gap is typically 0.6 to 1.1 eV too narrow, and can close."], "structure": {"cell": {"a": 4.017, "c": 8.691}, "sites": [["La", "1a", 0, 0, 0], ["La", "1b", 0.5, 0.5, 0.2883], ["Cu", "2c", 0.5, 0, 0.6621], ["O", "2c", 0.5, 0, 0.1439], ["Se", "1a", 0, 0, 0.485], ["S", "1b", 0.5, 0.5, 0.8097]], "relaxed_in": "r²SCAN", "starting_structure": "a calculated one from the Materials Project"}, "values": {"has_imaginary_modes": false, "highest_frequency_cm-1": 551, "optical_frequencies_at_gamma_cm-1": [53, 53, 63, 63, 95, 96, 113, 113, 125, 125, 143, 197, 207, 207, 242, 303, 308, 308, 448, 448, 456], "highest_longitudinal_frequency_at_gamma_cm-1": 551, "frequencies_at_zone_boundary_cm-1": {"Z": [32, 32, 48, 48, 60, 60, 68, 76, 95, 113, 113, 124, 124, 163, 204, 207, 207, 253, 302, 308, 308, 448, 448, 551], "X": [50, 52, 69, 76, 81, 84, 99, 101, 103, 103, 131, 156, 157, 191, 192, 199, 239, 254, 334, 337, 383, 384, 470, 474], "R": [50, 52, 72, 77, 82, 84, 89, 98, 99, 103, 131, 155, 158, 192, 194, 199, 238, 252, 334, 337, 383, 384, 472, 474], "M": [61, 75, 75, 80, 82, 83, 120, 120, 127, 131, 159, 159, 170, 206, 206, 245, 250, 250, 281, 282, 295, 295, 537, 538], "A": [62, 75, 75, 80, 83, 83, 121, 121, 126, 129, 160, 160, 171, 206, 206, 245, 251, 251, 282, 282, 295, 295, 537, 537]}, "dispersion_cm-1": {"(ζ, 0, 0)": {"ζ = 0": [0, 0, 0, 53, 53, 63, 65, 95, 96, 113, 117, 125, 143, 144, 197, 207, 216, 242, 303, 308, 415, 448, 448, 456], "ζ = 1/8*": [25, 26, 48, 54, 62, 66, 69, 91, 94, 113, 125, 132, 143, 149, 194, 207, 223, 240, 303, 314, 423, 426, 444, 469], "ζ = 1/4*": [42, 51, 55, 67, 73, 77, 84, 91, 94, 112, 127, 147, 154, 161, 189, 205, 234, 242, 306, 331, 392, 431, 443, 477], "ζ = 3/8*": [48, 54, 68, 77, 78, 81, 89, 90, 108, 110, 130, 153, 157, 182, 190, 201, 238, 250, 317, 355, 361, 410, 459, 479], "ζ = 1/2": [50, 52, 69, 76, 81, 84, 99, 101, 103, 103, 131, 156, 157, 191, 192, 199, 239, 254, 334, 337, 383, 384, 470, 474]}, "(ζ, ζ, 0)": {"ζ = 0": [0, 0, 0, 53, 53, 63, 65, 95, 96, 113, 117, 125, 143, 144, 197, 207, 216, 242, 303, 308, 415, 448, 448, 456], "ζ = 1/8*": [34, 42, 55, 61, 63, 70, 78, 87, 91, 125, 128, 137, 144, 151, 192, 214, 224, 238, 298, 309, 415, 431, 441, 479], "ζ = 1/4": [60, 68, 69, 72, 76, 79, 84, 90, 114, 135, 143, 149, 160, 167, 192, 232, 238, 239, 289, 306, 367, 381, 489, 507], "ζ = 3/8*": [60, 75, 76, 80, 80, 82, 101, 111, 126, 134, 155, 156, 168, 195, 202, 242, 245, 248, 284, 299, 316, 320, 525, 529], "ζ = 1/2": [61, 75, 75, 80, 82, 83, 120, 120, 127, 131, 159, 159, 170, 206, 206, 245, 250, 250, 281, 282, 295, 295, 537, 538]}, "(0, 0, ζ)": {"ζ = 0": [0, 0, 0, 53, 53, 63, 63, 95, 105, 113, 113, 125, 125, 166, 200, 207, 207, 253, 303, 308, 308, 448, 448, 551], "ζ = 1/8*": [11, 11, 19, 52, 52, 63, 63, 95, 103, 113, 113, 125, 125, 166, 200, 207, 207, 253, 303, 308, 308, 448, 448, 551], "ζ = 1/4*": [20, 20, 38, 51, 51, 62, 62, 95, 96, 113, 113, 124, 124, 165, 202, 207, 207, 253, 303, 308, 308, 448, 448, 551], "ζ = 3/8*": [28, 28, 49, 49, 56, 61, 61, 86, 95, 113, 113, 124, 124, 163, 203, 207, 207, 253, 302, 308, 308, 448, 448, 551], "ζ = 1/2": [32, 32, 48, 48, 60, 60, 68, 76, 95, 113, 113, 124, 124, 163, 204, 207, 207, 253, 302, 308, 308, 448, 448, 551]}}, "density_of_states": {"bin_width_cm-1": 40, "percent_of_modes": [1, 21, 17, 15, 8, 8, 5, 7, 4, 3, 2, 2, 4, 1]}, "mean_frequency_cm-1": 195, "mean_frequency_by_element_cm-1": {"La": 136, "Cu": 87, "O": 380, "Se": 137, "S": 218}, "debye_temperature_of_the_mean_frequency_K": 374, "widest_gap_cm-1": 27, "branch_groups": [{"branches": 18, "range_cm-1": [0, 254], "kinetic_energy_percent": {"Cu": 33, "La": 32, "Se": 17, "S": 16}}, {"branches": 6, "range_cm-1": [281, 551], "kinetic_energy_percent": {"O": 96}}], "zero_point_energy_meV_per_atom": 36.3, "vibrational_free_energy_meV_per_atom": {"50 K": 36, "100 K": 31, "200 K": 12, "298 K": -18, "600 K": -151, "1000 K": -386}, "vibrational_entropy_J_per_K_mol_atoms": {"50 K": 4.4, "100 K": 12.3, "200 K": 24.7, "298 K": 33.3, "600 K": 49.8, "1000 K": 62.4}, "isochoric_heat_capacity_J_per_K_mol_atoms": {"50 K": 8.0, "100 K": 14.7, "200 K": 20.6, "298 K": 22.6, "600 K": 24.3, "1000 K": 24.7}, "isochoric_specific_heat_at_298_K_J_per_g_K": 0.331, "mean_on_site_force_constant_N_per_m": {"La": 186, "Cu": 34, "O": 145, "Se": 97, "S": 96}, "rms_displacement_along_one_axis_at_298_K_Å": {"La": 0.075, "Cu": 0.147, "O": 0.084, "Se": 0.096, "S": 0.101}, "rms_displacement_along_one_axis_at_0_K_Å": {"La": 0.033, "Cu": 0.059, "O": 0.056, "Se": 0.043, "S": 0.054}, "rms_displacement_by_axis_at_298_K_Å": {"La": {"c": 0.081, "perpendicular to c": 0.072}, "Cu": {"c": 0.131, "perpendicular to c": 0.154}, "O": {"c": 0.096, "perpendicular to c": 0.077}, "Se": {"c": 0.099, "perpendicular to c": 0.094}, "S": {"c": 0.098, "perpendicular to c": 0.102}}}, "ground_state": {"method": "r²SCAN", "program": "dft", "energy_above_hull_meV_per_atom": 1, "magnetic_order": "none"}, "notes_on_the_results": {"notes": ["The zone's boundary is listed only where a wave doubles the cell. The softest mode there has 63% of its kinetic energy on La and 18% on Cu, and moves the atoms mostly perpendicular to c."]}, "run_times": {"this_property": ["r²SCAN single point, 13 runs (8 atoms, 256 k-points): 20 to 40 s each on 4 vCPUs (AMD EPYC), summing to 7.8 min.", "r²SCAN single point, 44 runs: from 19 s (16 atoms, 128 k-points) to 64 s (32 atoms, 64 k-points) on 16 vCPUs, summing to 23 min.", "r²SCAN DFPT permittivity and Born charges with their ground state (8 atoms, 100 k-points, further k-points of its own for the field's response): 55 s on 4 vCPUs (AMD EPYC).", "phonopy, phonon spectrum and thermal properties from given force constants (8 atoms): 2 s on 4 vCPUs (AMD EPYC).", "phonopy, phonon density of states from given force constants (8 atoms): 2 s on 4 vCPUs (AMD EPYC).", "phonopy, phonon dispersion from given force constants (8 atoms): 2 s on 4 vCPUs (AMD EPYC).", "Together these used 6.7 vCPU-hours."]}}